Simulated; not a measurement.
{"formula": "NaCeSn", "space_group": "P6_3/mmc", "property": "Mössbauer parameters", "of": {"nucleus": "119Sn"}, "method": {"name": "r²SCAN", "program": "dft", "known_error": "In our tests its isomer shifts missed 27 measured ones by 0.12 mm/s on average, and its splittings were typically a quarter off, and too large for tin(II)."}, "notes": ["The parameters are for atoms at rest. Velocities are for the γ ray of 23.87 keV. The splitting has the sign of eQVzz, for the excited level's tabulated quadrupole moment Q of −132 mb (Stone, IAEA, INDC(NDS)-0833, 2021).", "The hyperfine field rests on the calculated magnetic order, leaves out its orbital and dipolar parts, and isn't given as a value. At Sb in Pd₂MnSb it was 15% too large (Phys. Rev. C 13, OSTI 7362589).", "The isomer shift is against CaSnO₃ or SnO₂, from the density at the nucleus by a straight line that is fitted to the measured shifts of 27 sites. How well it ranks similar crystals hasn't been tested.", "Spin–orbit coupling is left out, which can move the gradients at and beside Ce and Sn. In our tests it moved some heavy elements' by next to nothing, and Bi's in Bi₂Se₃ by over half.", "The gradients are those of the magnetic state, whose order, uneven filling of the orbitals or slight distortion can give a site a gradient or an asymmetry that the structure's symmetry forbids.", "The remaining notes are on the crystal's structure and ground state.", "r²SCAN leaves the 4f electron of trivalent Ce at the Fermi level, which can make an insulator a metal. A partly filled 4f shell has several states in r²SCAN, and a calculation can end in one that is up to 0.1 eV per atom above the lowest.", "r²SCAN can give a metal moments that are too large, or that the real one lacks, and can choose the wrong order."], "caution": "The crystal's structure or ground state is in some doubt; see the notes after the results.", "values": {"sites": {"Sn": {"isomer_shift_mm_per_s": 1.93, "quadrupole_splitting_mm_per_s": 0.3, "Vzz_1e21_V_per_m2": -3.65, "asymmetry": 0.03, "Vzz_axis": "along c (towards a neighbouring Ce)", "contact_hyperfine_field_T": null}}}, "structure": {"cell": {"a": 5.564, "c": 6.643}, "sites": [["Na", "2a", 0, 0, 0], ["Ce", "2c", "1/3", "2/3", 0.25], ["Sn", "2d", "1/3", "2/3", 0.75]], "relaxed_in": "r²SCAN", "starting_structure": "a calculated one from the Open Quantum Materials Database"}, "ground_state": {"method": "r²SCAN", "program": "dft", "energy_above_hull_meV_per_atom": 0, "magnetic_order": "antiferromagnetic", "kind_of_order_is_decided_in_this_method": false}, "notes_on_the_results": {"notes": ["At Sn the calculation gives a contact hyperfine field of size 1.6 T.", "By Löwdin's projections, Sn's valence shell holds 1.44 s and 3.38 p electrons, of which the p orbital along the axis of Vzz holds 1.13 electrons, and the two across it 1.12 each on average. These counts move charge from anions to cations, so they compare only between sites with like neighbours, and to about 0.03 electron. In our tests an imbalance of under 0.2 electron followed the gradient poorly. In a few test crystals an s electron was worth about +3.6 mm/s of shift, and a p electron −0.4.", "The remaining notes are on the crystal's structure and ground state.", "The magnetic order is undecided, since the lowest states are too close to rank with confidence."]}, "run_times": {"this_property": ["r²SCAN single point with electric field gradients, with its SCF unconverged (12 atoms, 540 k-points, spin-polarised): 17 min on 16 vCPUs (Intel Xeon).", "r²SCAN single point with electric field gradients, 2 runs (12 atoms, spin-polarised): 6.3 min (270 k-points) and 9.5 min (540 k-points) on 16 vCPUs (Intel Xeon).", "r²SCAN single point (12 atoms, 270 k-points, spin-polarised): 5.4 min on 16 vCPUs (Intel Xeon).", "Together these used 10 vCPU-hours."]}}